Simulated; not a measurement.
{"formula": "Mg2SbN", "space_group": "P6_3/mmc", "property": "orbital make-up of the electronic states", "method": {"name": "r²SCAN, with Löwdin's projections of the states", "program": "our DFT code", "known_error": "In our tests on 61 crystals, our DFT code and VASP agreed within 0.05 eV on a centre and 1 point on a share nine times in ten, but another choice of orbitals often changes a share by 10 to 60% of itself, and typically moves a centre by 0.1 eV, or by 0.3 for an early metal's d and 0.7 for a metal's p."}, "notes": ["Our DFT code projects the states on free atoms' orbitals, made orthogonal by Löwdin's method, and our own script averages over energy, so counts and shares are approximate.", "A shell's centre is the mean energy of the middle 80% of its filled states, over all its element's atoms, and its marks are the means around their 10% and 90% points. Its count includes its share of the bonds, so a formally empty shell has one too.", "What a shell has below the lowest energy that is counted, as in the 2s bands of N, O and F, is left out, so its count can be short.", "Energies are from the Fermi level, and states are counted down to −12 eV, or −17 for Sb 5s. A shell may have gaps between its marks, so its centre is a mean and needn't be a level. Weight in a distant band can pull a mark far out, and the centre too.", "Densities of states are of both spins, and are converged to about 5%, except beside narrow peaks and in dips. Those at the Fermi level are averaged over about 0.1 eV, so beside a steep edge they take in its tail.", "The rest of the states lies in shells that aren't named, such as most elements' outer s, or in no orbital, as between the atoms. Most metals' empty p shells aren't projected on, so their neighbours' counts and shares take in part of that weight.", "These states are calculated without spin–orbit coupling, which would split Sb 5p."], "structure": {"cell": {"a": 3.248, "c": 14.603}, "sites": [["Mg", "4f", "1/3", "2/3", 0.5692], ["Sb", "2c", "1/3", "2/3", 0.25], ["N", "2a", 0, 0, 0]], "relaxed_in": "r²SCAN", "starting_structure": "a calculated one, made by putting other elements into a structure from the Materials Project or the Crystallography Open Database and relaxing it with the learned potential PET-OMat"}, "values": {"filled_shells": {"Sb 5s": {"electrons_per_atom": 1.9, "centre_eV": -8.99, "lower_mark_eV": -11.6, "upper_mark_eV": -3.9}, "Sb 5p": {"electrons_per_atom": 3.7, "centre_eV": -2.77, "lower_mark_eV": -6.7, "upper_mark_eV": -0.6}, "N 2p": {"electrons_per_atom": 5.1, "centre_eV": -2.29, "lower_mark_eV": -4.3, "upper_mark_eV": -1.0}}, "states_at_the_fermi_level_per_eV_per_atom": 0.099, "mean_states_per_eV_per_atom_in_ranges_from_the_fermi_level": {"−1.5 to 0 eV": 0.51, "−0.3 to 0 eV": 0.098, "0 to 0.3 eV": 0.096, "0 to 1.5 eV": 0.1}, "shares_at_the_fermi_level_percent": {"Sb 5p": 82, "Sb 5s": 9, "N 2p": 3, "the rest": 6}, "states_at_the_fermi_level_per_eV_per_atom_of_its_element": {"Sb 5s": 0.035, "Sb 5p": 0.33, "N 2p": 0.01}}, "ground_state": {"method": "r²SCAN", "program": "our DFT code", "energy_above_hull_meV_per_atom": 33, "magnetic_order": "none"}, "notes_on_the_results": {"notes": ["Within 1.5 eV of the Fermi level the density of states, per eV and atom and averaged over about 0.1 eV, is highest (0.87) at −1.40 eV. It stays above half of that from −2.48 to −0.63 eV, which reaches beyond those 1.5 eV. Within 1.5 eV of the Fermi level it is lowest (0.095) at +0.20 eV."]}, "run_times": {"this_property": ["Our DFT code, r²SCAN single point with density of states (8 atoms, 507 k-points, 2,645-point k-mesh for the density of states): 22 s on 4 vCPUs (AMD EPYC)."]}}